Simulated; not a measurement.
{"material": "Gd on AlGaN₂(10-10)", "family": "contacts to nitride semiconductors", "design": {"semiconductor": "AlGaN2", "face": "(10-10)", "contact": "Gd"}, "name": "Gd on AlGaN₂(10-10)", "semiconductor": "AlGaN2", "semiconductor_face": "(10-10)", "contact": "Gd", "contact_structure": "hcp", "contact_space_group": "P6_3/mmc", "spin": "none, so any magnetic order is left out", "terminating_element": null, "segregated_element": null, "method": "Periodic cells of alternating semiconductor and contact, each with two interfaces and its own orientation of the contact, which takes the strain. The learned potential PET-MAD chose each cell's endings and arrangement. Our DFT code then relaxed all but the semiconductor's middle in r²SCAN (PAW, 480 eV). A barrier joins r²SCAN's Fermi level to the bulk's HSE06 band edges through the electrostatic potential in that middle, with spin–orbit coupling in the valence edge. It is the named face's, and the interface energy is the mean of that face's and the opposite one's. The interface energy is against the bulk semiconductor and the strained contact, whose strain energy is the learned potential's, at the chemical potentials given, which are in the middle of any range that is left free, and against the pure element for any added atoms. That with no reservoir has each cell at the potentials that favour it least, of those that the two crystals allow with the difference between the two mixed elements held as given. A relaxation has settled once its forces are under 0.12 eV/Å and the next step promises under 0.03 eV, or once they are under 0.35 eV/Å and two steps have gained under 0.03 eV.", "check_against_measurements": {"summary": "This method failed its comparison with measurements on such contacts. Against published electron barriers of 13 contacts on GaN and AlN, it was 1.16 eV off (root mean square), though studies of n-type and p-type layers differ by more than that among themselves. Within one study, the difference between two contacts was 1.00 eV off, which is worse than the 0.42 eV of predicting none. AlGaN₂, BN, most compounds and interface energies are unchecked. That comparison came before the search was made to favour stoichiometric faces, and a rerun of most of its cases was still worse than predicting none. The calculated gaps of GaN and AlN are 3.15 and 5.61 eV, against a measured 3.43 (Liu et al., MRS Proceedings) and 6.02 (Physical Review B 82, 075208, 2010). So these values are this method's, and aren't known to be a real contact's.", "properties": {}}, "known_limit": "Where our DFT code holds a lanthanide's 4f shell in the core, it uses pslibrary's PAW files with an added f projector. That projector was set by agreement with VASP, so a repeat in VASP isn't wholly independent.", "notes": ["this face is nonpolar, but the ordered crystal's two sides differ, so the barrier is one side's, and is rough, as the potential's slope in the semiconductor's middle is followed in a straight line to the face", "the 4f electrons of Gd are held in the core, as for a trivalent atom", "every interface is clean and at 0 K; the search lets the outer 3 to 4 Å of each crystal mix, which for a reactive metal can take up most or all of the contact, as that may be only 11 Å thick", "the search is short and can miss the lowest arrangement, and the barriers have no image lowering or band bending", "the k-mesh is shifted to leave out the zone's centre, so states at a band's very edge aren't sampled; a negative barrier means that the Fermi level lies in the band, and its size is rough", "VASP supplied the band edges' small steps from the k-mesh to the true extrema, and the spin–orbit shift", "the learned potential was given Y in place of Gd", "the two mixed elements' chemical potentials differ as the energies of formation of AlN and GaN do, or as nearly as the contact allows", "in choosing the cells, any more or less N than a stoichiometric face has was priced at whichever end of the semiconductor's range of chemical potentials favours it least", "AlGaN₂ is an ordered crystal, which stands for the alloy with equal parts"], "caution": "Some of these results are doubtful; see the notes after them.", "electron_barrier_eV": 0.75, "hole_barrier_eV": 3.43, "hse06_band_gap_eV": 4.18, "interface_energy_J_per_m2": -1.79, "interface_energy_with_no_reservoir_J_per_m2": -1.39, "values_are": "means over the cells", "cells_without_a_result": 0, "barrier_standard_error_eV": 0.27, "barrier_standard_error_is": "from the 0.27 eV by which such a contact's cells usually scatter", "chemical_potentials_against_the_elements_eV": {"Al": -2.6, "Ga": -0.65, "N": -0.65, "Gd": 0.0}, "cells": [{"contact_face": "(10-10)", "contact_strains_percent": [6.4, -3.5], "area_angstrom2": 64.1, "formula": "Al37Ga40Gd29N82", "electron_barrier_eV": 0.75, "hole_barrier_eV": 3.43, "interface_energy_J_per_m2": -1.79, "rough_electron_barrier_at_the_opposite_face_eV": 1.51, "k_mesh": [4, 4, 1], "largest_force_eV_per_angstrom": 0.115, "relaxation_settled": true, "thickest_mixed_layer_angstrom": 3.2, "contact_atoms": 29, "contact_atoms_over_3.6_angstrom_from_the_semiconductors": 7, "structure_from_the_learned_potential": {"lattice_angstrom": [[3.145, 5.098, 0.0], [-9.436, 5.098, 0.0], [5.773, -0.909, 41.279]], "species": ["Gd", "Gd", "Gd", "Ga", "Ga", "Ga", "Gd", "Gd", "Gd", "Ga", "N", "N", "N", "Gd", "N", "Gd", "Gd", "Al", "N", "Al", "N", "N", "N", "Al", "Al", "Ga", "N", "N", "N", "N", "Ga", "Ga", "Ga", "N", "Al", "Al", "Al", "Al", "N", "N", "N", "N", "N", "N", "N", "Ga", "Ga", "Ga", "Ga", "Al", "N", "Al", "N", "Al", "N", "Al", "N", "Ga", "N", "Ga", "N", "Ga", "N", "Ga", "N", "Al", "N", "Al", "N", "Al", "N", "Al", "N", "Ga", "N", "Ga", "N", "Ga", "N", "Ga", "N", "Al", "N", "Al", "N", "Al", "N", "Al", "N", "Ga", "N", "Ga", "N", "Ga", "N", "Ga", "N", "Al", "N", "Al", "N", "Al", "N", "Al", "N", "Ga", "N", "Ga", "N", "Ga", "N", "Ga", "N", "Al", "N", "Al", "N", "Al", "N", "Al", "N", "Ga", "N", "Ga", "N", "Ga", "N", "Ga", "N", "Al", "Al", "Al", "Al", "N", "N", "N", "N", "N", "N", "N", "Ga", "N", "Ga", "Ga", "Ga", "Al", "Al", "Al", "Al", "N", "N", "N", "N", "N", "Ga", "N", "N", "Ga", "N", "Ga", "Ga", "Gd", "Gd", "Gd", "Gd", "N", "N", "N", "N", "Al", "N", "Gd", "Gd", "N", "Gd", "Gd", "Gd", "Gd", "Gd", "Gd", "Gd", "Gd", "Gd", "Gd", "Gd", "Gd", "Gd", "Gd"], "cartesian_positions_angstrom": [[-7.284, 7.56, -18.562], [-0.733, 4.527, -18.181], [-4.233, 5.667, -17.498], [-5.463, 8.08, -16.256], [-5.844, 2.909, -16.102], [0.194, 2.738, -16.001], [-7.235, 5.504, -15.274], [1.914, 5.062, -14.674], [-1.662, 5.227, -14.45], [-2.521, 2.321, -13.291], [0.174, 5.535, -13.202], [-9.196, 5.394, -13.197], [-6.302, 5.714, -13.224], [-4.746, 7.376, -13.251], [-3.34, 5.596, -13.147], [-4.861, 3.974, -13.379], [1.137, 2.244, -13.0], [0.034, 5.048, -11.377], [-3.175, 8.368, -11.519], [-6.304, 10.059, -11.388], [-6.319, 8.167, -11.408], [-3.153, 3.169, -11.52], [0.042, 3.17, -11.303], [-6.382, 5.194, -11.336], [-3.097, 5.115, -11.353], [-1.548, 2.497, -10.47], [1.592, 5.632, -10.46], [-1.547, 5.666, -10.478], [-4.715, 5.678, -10.47], [-7.923, 5.673, -10.417], [-1.604, 7.626, -10.53], [-4.705, 7.665, -10.392], [-7.845, 7.644, -10.275], [-1.586, 3.195, -8.666], [1.577, 5.117, -8.611], [-1.566, 5.093, -8.639], [-4.719, 5.089, -8.637], [-7.876, 5.103, -8.59], [-4.725, 3.194, -8.705], [-4.712, 8.31, -8.611], [1.585, 3.226, -8.537], [-3.144, 5.667, -7.741], [-0.007, 5.676, -7.73], [-6.285, 5.672, -7.723], [-0.004, 0.591, -7.706], [-3.159, 2.543, -7.741], [-0.025, 2.551, -7.694], [-3.125, 7.63, -7.722], [-6.273, 7.631, -7.672], [-3.144, 5.104, -5.902], [-3.15, 3.208, -5.927], [-0.001, 5.113, -5.896], [-0.006, 3.219, -5.899], [-6.288, 5.1, -5.892], [-3.142, 8.303, -5.92], [-0.001, 0.012, -5.885], [-6.285, 8.314, -5.89], [-4.718, 2.55, -4.994], [-1.573, 5.681, -4.994], [-1.573, 2.55, -4.994], [1.573, 5.681, -4.994], [-4.718, 7.647, -4.994], [-4.718, 5.681, -4.994], [1.573, 2.55, -4.994], [-7.864, 5.681, -4.994], [-1.573, 5.109, -3.178], [-1.573, 3.217, -3.178], [1.573, 5.109, -3.178], [1.573, 3.217, -3.178], [-4.718, 5.109, -3.178], [-4.718, 3.217, -3.178], [-7.864, 5.109, -3.178], [-4.718, 8.314, -3.178], [-3.145, 2.55, -2.27], [0.0, 5.681, -2.27], [0.0, 2.55, -2.27], [0.0, 0.584, -2.27], [-3.145, 7.647, -2.27], [-3.145, 5.681, -2.27], [-6.291, 7.647, -2.27], [-6.291, 5.681, -2.27], [0.0, 5.109, -0.454], [0.0, 3.217, -0.454], [0.0, 0.012, -0.454], [-6.291, 8.314, -0.454], [-3.145, 5.109, -0.454], [-3.145, 3.217, -0.454], [-6.291, 5.109, -0.454], [-3.145, 8.314, -0.454], [-1.573, 2.55, 0.454], [1.573, 5.681, 0.454], [1.573, 2.55, 0.454], [-7.864, 5.681, 0.454], [-4.718, 2.55, 0.454], [-1.573, 5.681, 0.454], [-4.718, 7.647, 0.454], [-4.718, 5.681, 0.454], [1.573, 5.109, 2.27], [1.573, 3.217, 2.27], [-7.864, 5.109, 2.27], [-4.718, 8.314, 2.27], [-1.573, 5.109, 2.27], [-1.573, 3.217, 2.27], [-4.718, 5.109, 2.27], [-4.718, 3.217, 2.27], [0.0, 2.55, 3.178], [0.0, 0.584, 3.178], [-6.291, 7.647, 3.178], [-6.291, 5.681, 3.178], [-3.145, 2.55, 3.178], [0.0, 5.681, 3.178], [-3.145, 7.647, 3.178], [-3.145, 5.681, 3.178], [0.0, 0.012, 4.994], [-6.291, 8.314, 4.994], [-6.291, 5.109, 4.994], [-3.145, 8.314, 4.994], [0.0, 5.109, 4.994], [0.0, 3.217, 4.994], [-3.145, 5.109, 4.994], [-3.145, 3.217, 4.994], [1.569, 2.551, 5.895], [-7.869, 5.684, 5.909], [-4.721, 7.655, 5.896], [-4.718, 5.691, 5.897], [-1.566, 2.553, 5.888], [1.575, 5.684, 5.902], [-4.718, 2.55, 5.888], [-1.571, 5.686, 5.908], [1.577, 5.096, 7.678], [-4.711, 5.105, 7.671], [-1.562, 5.106, 7.693], [-7.881, 5.115, 7.694], [-1.548, 3.216, 7.734], [1.556, 3.206, 7.754], [-4.714, 3.21, 7.745], [-4.733, 8.321, 7.768], [-6.29, 5.702, 8.563], [-3.153, 5.685, 8.588], [0.032, 5.67, 8.598], [-3.109, 2.534, 8.595], [-0.021, 0.576, 8.634], [-3.148, 7.638, 8.62], [-6.318, 7.661, 8.646], [-0.01, 2.546, 8.684], [-6.3, 5.138, 10.295], [-3.14, 5.061, 10.347], [0.056, 5.068, 10.355], [3.085, 5.099, 10.4], [-3.095, 3.193, 10.435], [-6.398, 8.286, 10.576], [0.02, 3.192, 10.578], [-3.127, 8.315, 10.541], [-1.551, 5.592, 11.188], [-1.459, 7.472, 11.183], [-7.852, 5.539, 11.306], [-4.708, 5.657, 11.326], [-4.806, 7.631, 11.379], [1.589, 5.72, 11.537], [-7.933, 7.524, 11.56], [-1.589, 2.767, 11.604], [-5.938, 4.228, 12.878], [-0.105, 5.509, 13.203], [-3.254, 6.066, 13.311], [-9.031, 5.178, 13.249], [-1.436, 7.466, 13.223], [-4.661, 8.072, 13.393], [-1.855, 3.718, 13.424], [1.163, 2.318, 13.51], [-3.496, 3.365, 14.401], [-4.765, 4.939, 14.685], [-6.346, 6.976, 14.629], [-0.399, 2.998, 15.091], [0.469, 5.081, 15.399], [-0.694, 6.44, 16.799], [-3.782, 8.784, 15.967], [2.215, 4.786, 16.816], [-3.993, 5.092, 16.843], [-7.031, 6.513, 18.081], [-3.408, 4.306, 20.246], [-6.397, 6.323, 21.25], [-0.784, 2.75, 18.673], [-3.443, 7.929, 19.514], [-6.399, 9.712, 20.288], [-0.027, 5.756, 20.061], [-4.147, 4.772, 23.428], [-6.662, 6.802, 24.801], [-1.012, 2.724, 22.312]]}, "structure_relaxed_in_r2scan": {"lattice_angstrom": [[3.145, 5.098, 0.0], [-9.436, 5.098, 0.0], [6.039, -0.835, 41.279]], "species": ["Gd", "Gd", "Gd", "Ga", "Ga", "Ga", "Gd", "Gd", "Gd", "Ga", "N", "N", "N", "Gd", "N", "Gd", "Gd", "Al", "N", "Al", "N", "N", "N", "Al", "Al", "Ga", "N", "N", "N", "N", "Ga", "Ga", "Ga", "N", "Al", "Al", "Al", "Al", "N", "N", "N", "N", "N", "N", "N", "Ga", "Ga", "Ga", "Ga", "Al", "N", "Al", "N", "Al", "N", "Al", "N", "Ga", "N", "Ga", "N", "Ga", "N", "Ga", "N", "Al", "N", "Al", "N", "Al", "N", "Al", "N", "Ga", "N", "Ga", "N", "Ga", "N", "Ga", "N", "Al", "N", "Al", "N", "Al", "N", "Al", "N", "Ga", "N", "Ga", "N", "Ga", "N", "Ga", "N", "Al", "N", "Al", "N", "Al", "N", "Al", "N", "Ga", "N", "Ga", "N", "Ga", "N", "Ga", "N", "Al", "N", "Al", "N", "Al", "N", "Al", "N", "Ga", "N", "Ga", "N", "Ga", "N", "Ga", "N", "Al", "Al", "Al", "Al", "N", "N", "N", "N", "N", "N", "N", "Ga", "N", "Ga", "Ga", "Ga", "Al", "Al", "Al", "Al", "N", "N", "N", "N", "N", "Ga", "N", "N", "Ga", "N", "Ga", "Ga", "Gd", "Gd", "Gd", "Gd", "N", "N", "N", "N", "Al", "N", "Gd", "Gd", "N", "Gd", "Gd", "Gd", "Gd", "Gd", "Gd", "Gd", "Gd", "Gd", "Gd", "Gd", "Gd", "Gd", "Gd"], "cartesian_positions_angstrom": [[-7.426, 7.466, -18.435], [-0.936, 4.319, -18.354], [-4.242, 5.698, -17.533], [-5.542, 8.11, -16.271], [-6.056, 2.908, -15.996], [-0.064, 2.631, -15.955], [-7.292, 5.527, -15.236], [1.903, 4.992, -14.736], [-1.691, 5.163, -14.523], [-2.567, 2.283, -13.457], [0.158, 5.506, -13.22], [-9.204, 5.422, -13.207], [-6.305, 5.73, -13.181], [-4.748, 7.394, -13.279], [-3.338, 5.612, -13.136], [-4.871, 3.928, -13.382], [1.102, 2.302, -13.052], [0.031, 5.07, -11.391], [-3.171, 8.378, -11.445], [-6.297, 10.09, -11.397], [-6.305, 8.208, -11.359], [-3.158, 3.177, -11.501], [0.044, 3.198, -11.27], [-6.373, 5.204, -11.318], [-3.102, 5.119, -11.358], [-1.567, 2.516, -10.507], [1.588, 5.652, -10.46], [-1.55, 5.677, -10.466], [-4.711, 5.698, -10.441], [-7.919, 5.695, -10.403], [-1.594, 7.635, -10.522], [-4.701, 7.68, -10.382], [-7.841, 7.666, -10.288], [-1.587, 3.2, -8.661], [1.576, 5.13, -8.629], [-1.567, 5.098, -8.651], [-4.717, 5.099, -8.639], [-7.876, 5.115, -8.6], [-4.72, 3.203, -8.675], [-4.712, 8.321, -8.582], [1.586, 3.238, -8.526], [-3.141, 5.676, -7.73], [-0.007, 5.682, -7.725], [-6.285, 5.683, -7.713], [-0.005, 0.599, -7.701], [-3.154, 2.548, -7.744], [-0.026, 2.559, -7.708], [-3.124, 7.638, -7.721], [-6.275, 7.642, -7.674], [-3.143, 5.105, -5.911], [-3.148, 3.209, -5.912], [-0.002, 5.113, -5.908], [-0.006, 3.218, -5.891], [-6.289, 5.103, -5.901], [-3.141, 8.307, -5.902], [-0.003, 0.015, -5.896], [-6.286, 8.317, -5.875], [-4.718, 2.55, -4.994], [-1.573, 5.681, -4.994], [-1.573, 2.55, -4.994], [1.573, 5.681, -4.994], [-4.718, 7.647, -4.994], [-4.718, 5.681, -4.994], [1.573, 2.55, -4.994], [-7.864, 5.681, -4.994], [-1.573, 5.109, -3.178], [-1.573, 3.217, -3.178], [1.573, 5.109, -3.178], [1.573, 3.217, -3.178], [-4.718, 5.109, -3.178], [-4.718, 3.217, -3.178], [-7.864, 5.109, -3.178], [-4.718, 8.314, -3.178], [-3.145, 2.55, -2.27], [0.0, 5.681, -2.27], [0.0, 2.55, -2.27], [0.0, 0.584, -2.27], [-3.145, 7.647, -2.27], [-3.145, 5.681, -2.27], [-6.291, 7.647, -2.27], [-6.291, 5.681, -2.27], [0.0, 5.109, -0.454], [0.0, 3.217, -0.454], [0.0, 0.012, -0.454], [-6.291, 8.314, -0.454], [-3.145, 5.109, -0.454], [-3.145, 3.217, -0.454], [-6.291, 5.109, -0.454], [-3.145, 8.314, -0.454], [-1.573, 2.55, 0.454], [1.573, 5.681, 0.454], [1.573, 2.55, 0.454], [-7.864, 5.681, 0.454], [-4.718, 2.55, 0.454], [-1.573, 5.681, 0.454], [-4.718, 7.647, 0.454], [-4.718, 5.681, 0.454], [1.573, 5.109, 2.27], [1.573, 3.217, 2.27], [-7.864, 5.109, 2.27], [-4.718, 8.314, 2.27], [-1.573, 5.109, 2.27], [-1.573, 3.217, 2.27], [-4.718, 5.109, 2.27], [-4.718, 3.217, 2.27], [0.0, 2.55, 3.178], [0.0, 0.584, 3.178], [-6.291, 7.647, 3.178], [-6.291, 5.681, 3.178], [-3.145, 2.55, 3.178], [0.0, 5.681, 3.178], [-3.145, 7.647, 3.178], [-3.145, 5.681, 3.178], [0.0, 0.012, 4.994], [-6.291, 8.314, 4.994], [-6.291, 5.109, 4.994], [-3.145, 8.314, 4.994], [0.0, 5.109, 4.994], [0.0, 3.217, 4.994], [-3.145, 5.109, 4.994], [-3.145, 3.217, 4.994], [1.571, 2.553, 5.911], [-7.867, 5.686, 5.897], [-4.72, 7.654, 5.914], [-4.721, 5.69, 5.889], [-1.567, 2.553, 5.9], [1.577, 5.686, 5.887], [-4.72, 2.552, 5.904], [-1.572, 5.689, 5.889], [1.58, 5.107, 7.683], [-4.721, 5.114, 7.687], [-1.57, 5.11, 7.692], [-7.875, 5.123, 7.702], [-1.551, 3.217, 7.721], [1.563, 3.214, 7.745], [-4.721, 3.214, 7.736], [-4.728, 8.324, 7.756], [-6.297, 5.712, 8.574], [-3.154, 5.691, 8.565], [0.022, 5.678, 8.56], [-3.117, 2.536, 8.608], [-0.011, 0.594, 8.605], [-3.148, 7.644, 8.65], [-6.313, 7.679, 8.676], [-0.007, 2.56, 8.694], [-6.327, 5.137, 10.337], [-3.146, 5.048, 10.344], [0.044, 5.088, 10.345], [3.116, 5.165, 10.409], [-3.112, 3.183, 10.418], [-6.354, 8.329, 10.549], [0.018, 3.201, 10.546], [-3.138, 8.309, 10.526], [-1.566, 5.591, 11.154], [-1.46, 7.474, 11.246], [-7.862, 5.612, 11.354], [-4.714, 5.621, 11.284], [-4.787, 7.573, 11.361], [1.568, 5.746, 11.421], [-7.923, 7.577, 11.588], [-1.6, 2.704, 11.576], [-5.984, 4.24, 12.976], [-0.04, 5.33, 13.24], [-3.216, 6.007, 13.336], [-9.315, 4.641, 13.242], [-1.422, 7.455, 13.22], [-4.694, 7.933, 13.347], [-1.824, 3.576, 13.389], [1.471, 3.112, 13.42], [-3.475, 3.293, 14.427], [-4.694, 4.871, 14.726], [-6.431, 6.838, 14.69], [-0.345, 2.89, 15.094], [0.338, 5.043, 15.528], [-0.831, 6.411, 16.842], [-3.976, 8.668, 15.996], [2.189, 4.796, 16.815], [-4.134, 4.983, 16.92], [-7.119, 6.547, 18.077], [-3.202, 4.474, 20.26], [-6.378, 6.235, 21.193], [-0.702, 2.979, 18.663], [-3.453, 8.037, 19.446], [-6.447, 9.628, 20.291], [0.116, 5.995, 20.071], [-4.069, 4.754, 23.33], [-6.66, 6.791, 24.603], [-0.748, 2.803, 22.299]]}}], "notes_on_the_results": {"notes": ["in cell 1 one or more of the contact's atoms have at least four N neighbours, as in their nitride, which the mixed layer's thickness can miss; the barrier is that of this reacted interface", "in its cell the two crystals have mixed, so the interface isn't abrupt: the barrier there is that of the mixed layer found, and not of the contact's own crystal and face, and the interface energy includes the heat of that reaction, as far as this thin cell and short search let it go", "the search could add or remove atoms at the chemical potentials given, as if from a reservoir, and the interface energy includes what that gained; had the two crystals been their only source, with pure elements left over or the alloy's proportions shifted, the same cells would give −1.39 J/m², or less if those elements reacted in turn", "in cell 1 the thin contact has sheared, changed its structure or lost its order, as most atoms in its middle have left its crystal's sites, and the interface energy includes what that gained"]}, "run_times": ["structure search with the learned potential PET-MAD (188 atoms): 556 s on 16 vCPUs (Intel Xeon).", "r²SCAN relaxation in our DFT code (188 atoms): 3,085 s on 16 vCPUs (Intel Xeon).", "r²SCAN single point in our DFT code (188 atoms): 2,561 s on 16 vCPUs (Intel Xeon)."]}